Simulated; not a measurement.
{"reaction": "[Zn(H₂O)₆]²⁺ + C₆H₅N₃ ⇌ [Zn(C₆H₅N₃)(H₂O)₅]²⁺ + H₂O", "what": "Binding of C₆H₅N₃, to give Zn(II) with 1 × benzotriazole, at a net charge of +2", "ligand": {"name": "benzotriazole", "as_a_neutral_molecule": "C₆H₅N₃", "SMILES_without_its_movable_protons,_and_with_its_donors_numbered": "c12ccccc1[n-:1][n:2][n:3]2"}, "about": "An equilibrium in water at 25 °C and infinite dilution, of the sort that decides what wet etches, cleans and polishes dissolve and keep in solution. A complex here has one central atom, and is given in its lowest form found, with whatever number of bound waters that has. Ions and ligands are crossed to fill series, so many of these species would really precipitate, polymerise or react further, or form too slowly to be seen, and none of that is considered.", "series": ["Binding of C₆H₅N₃, to give M(II) with 1 × benzotriazole, at a net charge of +2", "Binding of L, with a charge of 0, to give Zn(II) with 1 × L, at a net charge of +2", "Binding of C₆H₅N₃, to give Zn(II) with n × benzotriazole, at a net charge of +2"], "method": {"solvent": "There are two models of the water, both inside a continuum. The fuller one gives each solute 12 explicit outer waters, beyond any that are bound to its centre. The other has no outer waters. The continuum has no hydrogen bonds, and hydrates small or highly charged ions too weakly, so without outer waters a reaction that neutralises charge is often too favourable by many powers of ten.", "structures": "The learned potential OrbMol-v2, with a cheap continuum and corrections from DFT, searched the number of bound waters, the donors, the protons' places, the shape and the conformation. The lowest forms were then relaxed in B3LYP-D4 by PySCF, in C-PCM water with SMD's radii, with def2-SVP on H to F, def2-TZVP on heavier atoms (less the main groups' f functions), and diffuse functions on N, chalcogens and halogens. They were ranked by their free energy in ωB97M-V, the main method, less 8 kJ/mol for each bound water, which is our estimate of its gain from outer waters. The lowest was given outer waters, as were any close second and any likely form with one or two more bound waters, which may last only among outer ones. The lowest of those was then taken, by that method and the potential's vibrations, or by DFT's own where those were in doubt. It's used in every method. The model with no outer waters uses the form from which that cluster was begun, which needn't be its own lowest. Except under its clusters, a species is described below as it is with no outer waters.", "outer_waters": "The learned potential searched about 250 arrangements of the outer waters on that form, and B3LYP-D4 relaxed the whole of the likeliest cluster in which the solute keeps its protons and ligands. Its vibrations are from one-sided differences of DFT's forces, less the potential's estimate of their anharmonic error. A solute X has the chemical potential of X(H₂O)₁₂, less that of (H₂O)₁₂ at a twelfth of the liquid's concentration. One minimum so stands for the liquid's many arrangements. Bound waters may come off as it relaxes, which leaves more than 12 outer ones, and those further ones are subtracted at water's own chemical potential. The solute's conformation isn't searched again among the waters, so it may keep an inner hydrogen bond that they would really open. A free ligand, or an ion with only water's ligands, usually has the mean of two or three independent searches. Any CCSD(T) value with outer waters is ωB97M-V's, plus what CCSD(T) changes in the reaction without them, in which each proton is for this counted as H₃O⁺ less H₂O. There is none if a species has another form among the waters.", "free_energies": "All methods share the terms for nuclear motion: a rigid rotor with B3LYP-D4's unscaled harmonic vibrations, from differences of its forces, with Grimme's free-rotor entropy for modes under about 100 cm⁻¹. Small imaginary wavenumbers, which waters' nearly free turns often give, count as real. The terms include the spin's multiplicity and the symmetry number, which for a complex and its clusters is that of its donors on the nearest ideal polyhedron, halved if it's chiral and its ligand isn't. A linear complex has the whole molecule's, if that is larger. Other forms, conformers and orbital degeneracy aren't counted. Solutes are at 1 mol/L, and water is the pure liquid.", "energies": "Final energies are single points by PySCF, in the def2-TZVPD basis with density fitting, in SMD's continuum of water at 25 °C, with SMD18's radii for Br and I and at least 2 Å for each metal. Elements past Kr have def2's scalar-relativistic core potentials, and there is no other relativity, no spin–orbit coupling and no counterpoise correction. The second continuum is C-PCM, with 1.2 times the van der Waals radii (1.32 Å for H, and at least 2.4 Å for metals) and no surface tensions. The values in a vacuum are on the same structures. There most ions with two or more negative charges don't bind their last electrons, which only the basis holds in.", "water": "With outer waters, a water molecule's chemical potential is the step from (H₂O)₁₂ to (H₂O)₁₃, by the means of about 16 searches of each. Without them, it's that of one molecule in the continuum, at 55.34 mol/L.", "properties": "Charges, spins and Wiberg's bond orders are of ωB97M-V's orbitals in SMD, in intrinsic atomic orbitals that are built on the free atoms' Hartree–Fock orbitals. The frontier levels are that calculation's too, where the lowest empty one is often a diffuse state, and the dipole is about the centre of mass.", "tests": "Of 464 species that were searched again with twice the starts, 13 came out over 14 kJ/mol lower with outer waters, which is 2.5 powers of ten in a constant, and 13 as much higher. The largest fall was 25 kJ/mol. Of 925 searches of outer waters on ions that had several, 1 ended over 25 kJ/mol above their middle one, or the lower of two. Such a stray is left out, but wouldn't be noticed in a complex with a ligand, which nearly always has only one. In 189 reactions with no outer waters, ωB97M-V/def2-QZVPPD was 2.9 kJ/mol from the main method on average (4.2% of their free energies' mean size). In 189 reactions with no outer waters, ωB97M-V by Psi4 was 0.9 kJ/mol from the main method on average (1.3% of their free energies' mean size).", "runs": "The runs below include those on rival forms, whose warnings needn't apply to the forms that are used."}, "results": [{"model": "with 12 outer waters", "equation": "[Zn(H₂O)₆]²⁺ + C₆H₅N₃ ⇌ [Zn(C₆H₅N₃)(H₂O)₅]²⁺ + H₂O", "known_error": "Against 553 binding constants that were measured, or follow from measured constants, ωB97M-V's values with 12 outer waters were 2.5 powers of ten off on average (50% of their mean size), with a mean error of +1.8. The other methods' average misses were: PBE0-D3(BJ) 3.3, r²SCAN-D4 2.9, CCSD(T) 2.5 (on 131). Between like-charged cases that differ only in the ion or the ligand, the 2741 changes were off by 67% of their measured mean size, and 92% of the 1754 of a power of ten or more had the right sign. Within one oxidation state, the 2708 changes were off by 67% of their measured mean size, and 92% of the 1736 of a power of ten or more had the right sign. The check of ωB97M-V, whose marks were 2 powers of ten, 50% and 85%, was missed. For the 270 with a ligand that we class, like this one, as binding by one donor, the mean error was +0.3, with a standard deviation of 1.9. For the 78 with this case's charges, the mean error was +2.4, with a standard deviation of 1.8. For the 45 with this ion, the mean error was +2.7, with a standard deviation of 2.1. Too few have this ligand to give an error for those.", "scatter": "Independent searches of one solute's outer waters scatter by about 6 kJ/mol, which here is a standard deviation of about 1.3 in the value.", "log₁₀ K of binding": {"ωB97M-V": -0.1, "PBE0-D3(BJ)": -0.5, "r²SCAN-D4": -0.6}, "agreement": "The 3 methods agree in sign, and span 0.5. They share the structures and the model of the water, whose errors aren't in that spread."}, {"model": "with no outer waters", "equation": "[Zn(H₂O)₆]²⁺ + C₆H₅N₃ ⇌ [Zn(C₆H₅N₃)(H₂O)₅]²⁺ + H₂O", "known_error": "Against 553 binding constants that were measured, or follow from measured constants, ωB97M-V's values with no outer waters were 9.3 powers of ten off on average (185% of their mean size), with a mean error of +9.3. The other methods' average misses were: PBE0-D3(BJ) 10.0, r²SCAN-D4 10.1, LC-ωPBE-D3(BJ) 10.4, CCSD(T) 9.1 (on 188). Between like-charged cases that differ only in the ion or the ligand, the 2741 changes were off by 121% of their measured mean size, and 93% of the 1754 of a power of ten or more had the right sign. Within one oxidation state, the 2708 changes were off by 120% of their measured mean size, and 93% of the 1736 of a power of ten or more had the right sign. The check of ωB97M-V, whose marks were 2 powers of ten, 50% and 85%, was missed. For the 270 with a ligand that we class, like this one, as binding by one donor, the mean error was +6.9, with a standard deviation of 5.1. For the 78 with this case's charges, the mean error was +4.3, with a standard deviation of 3.5. For the 45 with this ion, the mean error was +8.0, with a standard deviation of 5.3. Too few have this ligand to give an error for those.", "log₁₀ K of binding": {"ωB97M-V": -0.4, "PBE0-D3(BJ)": 0.1, "r²SCAN-D4": -0.4, "LC-ωPBE-D3(BJ)": 0.7}, "agreement": "The 4 methods differ in sign, and span 1.1. They share the structures and the model of the water, whose errors aren't in that spread.", "in_another_continuum": {"ωB97M-V in C-PCM": -0.5}}], "free_energy's_parts_kJ_per_mol": {"ωB97M-V energy in a vacuum": -137.9, "ωB97M-V SMD solvation": 114.1, "B3LYP-D4 nuclear motion, with spin and symmetry": 26.0, "total with no outer waters": 2.2, "ωB97M-V change to the model with outer waters": -1.3, "total with 12 outer waters": 0.8}, "species": [{"species": "[Zn(H₂O)₆]²⁺", "spin": "singlet", "coordination_number": 6, "shape": "octahedral", "bonds_to_the_centre": [{"donor": "H₂O", "B3LYP-D4_lengths_Å": [2.12, 2.12, 2.121, 2.125, 2.128, 2.128], "ωB97M-V_bond_orders": [0.11, 0.11, 0.11, 0.11, 0.11, 0.11]}], "ωB97M-V_charges_e": {"Zn": 1.58, "H₂O, on average": 0.07}, "most_positive_proton": {"on": "O", "ωB97M-V_charge_e": 0.436, "B3LYP-D4_bond_length_Å": 0.971}, "ωB97M-V_levels_eV": {"highest filled": -12.048, "lowest empty": 0.319}, "ωB97M-V_dipole_D": 6.14, "ωB97M-V_SMD_solvation_energy_kJ_per_mol": -912.2, "B3LYP-D4_zero_point_energy_kJ_per_mol": 382.4, "B3LYP-D4_symmetric_stretch_of_the_bonds_to_the_centre_cm⁻¹": 347, "symmetry_number": 24, "searched": {"relaxations by the learned potential": 264, "constitutions ranked by DFT": 9, "forms that DFT began to relax": 6}, "other_forms": [{"form": "[Zn(H₂O)₅]²⁺", "spin": "singlet", "shape": "trigonal bipyramidal", "donors": {"H₂O": 5}, "free_energy_above_it_with_no_outer_waters_kJ_per_mol": {"ωB97M-V": 15.4, "PBE0-D3(BJ)": 12.4, "r²SCAN-D4": 18.5, "LC-ωPBE-D3(BJ)": 10.0}}], "its_clusters_with_outer_waters": [{"hydrogen_bonds_given_to_the_outer_waters": 12, "hydrogen_bonds_taken_from_them": 5, "ωB97M-V_charge_on_them_e": 0.56, "B3LYP-D4_bonds_to_the_centre_Å": {"H₂O": [2.102, 2.126, 2.15, 2.161, 2.169, 2.171]}, "ωB97M-V_chemical_potential_less_that_with_no_outer_waters_kJ_per_mol": -14.2}, {"hydrogen_bonds_given_to_the_outer_waters": 12, "hydrogen_bonds_taken_from_them": 5, "ωB97M-V_charge_on_them_e": 0.54, "B3LYP-D4_bonds_to_the_centre_Å": {"H₂O": [2.125, 2.137, 2.139, 2.141, 2.162, 2.184]}, "ωB97M-V_chemical_potential_less_that_with_no_outer_waters_kJ_per_mol": -15.3}, {"hydrogen_bonds_given_to_the_outer_waters": 11, "hydrogen_bonds_taken_from_them": 4, "ωB97M-V_charge_on_them_e": 0.56, "B3LYP-D4_bonds_to_the_centre_Å": {"H₂O": [2.119, 2.123, 2.126, 2.138, 2.162, 2.198]}, "ωB97M-V_chemical_potential_less_that_with_no_outer_waters_kJ_per_mol": -17.9}]}, {"species": "C₆H₅N₃", "spin": "singlet", "the_ligands'_movable_protons_are_on": {"ring N (like atom 1)": 1}, "most_positive_proton": {"on": "N", "ωB97M-V_charge_e": 0.377, "B3LYP-D4_bond_length_Å": 1.019}, "ωB97M-V_most_negative_donor's_charge_e": -0.27, "ωB97M-V_levels_eV": {"highest filled": -8.981, "lowest empty": 0.652}, "ωB97M-V_dipole_D": 5.94, "ωB97M-V_SMD_solvation_energy_kJ_per_mol": -43.2, "B3LYP-D4_zero_point_energy_kJ_per_mol": 279.1, "symmetry_number": 1, "searched": {"relaxations by the learned potential": 176, "constitutions ranked by DFT": 2, "forms that DFT began to relax": 2}, "its_clusters_with_outer_waters": [{"hydrogen_bonds_given_to_the_outer_waters": 1, "hydrogen_bonds_taken_from_them": 2, "ωB97M-V_charge_on_them_e": -0.08, "ωB97M-V_chemical_potential_less_that_with_no_outer_waters_kJ_per_mol": 19.0}, {"hydrogen_bonds_given_to_the_outer_waters": 1, "hydrogen_bonds_taken_from_them": 2, "ωB97M-V_charge_on_them_e": -0.08, "ωB97M-V_chemical_potential_less_that_with_no_outer_waters_kJ_per_mol": 19.6}, {"hydrogen_bonds_given_to_the_outer_waters": 1, "hydrogen_bonds_taken_from_them": 2, "ωB97M-V_charge_on_them_e": -0.07, "ωB97M-V_chemical_potential_less_that_with_no_outer_waters_kJ_per_mol": 11.4}]}, {"species": "[Zn(C₆H₅N₃)(H₂O)₅]²⁺", "spin": "singlet", "coordination_number": 6, "shape": "octahedral", "opposite_each_other": ["H₂O and H₂O", "H₂O and H₂O", "H₂O and ring N (like atom 1) of C₆H₅N₃"], "bonds_to_the_centre": [{"donor": "ring N (like atom 1) of C₆H₅N₃", "B3LYP-D4_lengths_Å": [2.087], "ωB97M-V_bond_orders": [0.16]}, {"donor": "H₂O", "B3LYP-D4_lengths_Å": [2.139, 2.14, 2.147, 2.159, 2.16], "ωB97M-V_bond_orders": [0.11, 0.1, 0.1, 0.1, 0.1]}], "ωB97M-V_charges_e": {"Zn": 1.56, "C₆H₅N₃": 0.11, "H₂O, on average": 0.06}, "the_ligands'_movable_protons_are_on": {"ring N (like atom 1)": 1}, "most_positive_proton": {"on": "O", "ωB97M-V_charge_e": 0.435, "B3LYP-D4_bond_length_Å": 0.971}, "ωB97M-V_levels_eV": {"highest filled": -9.336, "lowest empty": 0.185}, "ωB97M-V_dipole_D": 12.23, "ωB97M-V_SMD_solvation_energy_kJ_per_mol": -810.6, "B3LYP-D4_zero_point_energy_kJ_per_mol": 606.2, "symmetry_number": 4, "searched": {"relaxations by the learned potential": 660, "constitutions ranked by DFT": 43, "forms that DFT began to relax": 10}, "other_forms": [{"form": "[Zn(C₆H₅N₃)(H₂O)₄]²⁺", "spin": "singlet", "shape": "trigonal bipyramidal", "donors": {"ring N (like atom 1) of C₆H₅N₃": 1, "H₂O": 4}, "the_ligands'_movable_protons_are_on": {"ring N (like atom 1)": 1}, "free_energy_above_it_with_no_outer_waters_kJ_per_mol": {"ωB97M-V": 11.6, "PBE0-D3(BJ)": 7.0, "r²SCAN-D4": 13.7, "LC-ωPBE-D3(BJ)": 5.1}}], "B3LYP-D4_harmonic_wavenumbers_cm⁻¹": "20 41 43 71 85 92 100 104 112 126 134 135 137 141 150 165 174 180 224 227 263 284 297 302 333 406 417 420 423 439 444 445 549 553 556 567 581 595 603 647 648 710 771 796 801 883 916 987 1014 1031 1054 1131 1146 1180 1266 1305 1324 1356 1424 1432 1485 1542 1576 1585 1586 1594 1597 1646 1680 3195 3205 3222 3228 3571 3746 3748 3749 3750 3752 3821 3823 3823 3827 3828", "B3LYP-D4_atoms_Å": "Zn 0.000 0.000 0.000; C 3.182 0.841 2.764; C 4.102 1.703 3.383; C 4.059 3.027 2.973; C 3.140 3.483 1.987; C 2.233 2.631 1.379; C 2.267 1.284 1.786; N 1.534 0.186 1.403; N 1.934 -0.862 2.064; N 2.911 -0.493 2.877; H 4.804 1.347 4.138; H 4.751 3.745 3.418; H 3.155 4.539 1.706; H 1.529 2.977 0.623; O -1.003 1.788 0.615; O 0.869 -1.834 -0.738; O 1.015 1.166 -1.489; O -1.500 -0.311 -1.493; O -1.253 -1.053 1.409; H 3.352 -1.187 3.482; H -0.949 2.517 -0.023; H -1.949 1.675 0.802; H 0.242 -2.447 -1.154; H 1.324 -2.356 -0.057; H 0.974 0.781 -2.380; H 1.956 1.341 -1.327; H -2.269 0.275 -1.403; H -1.864 -1.210 -1.534; H -0.776 -1.599 2.056; H -1.893 -1.653 0.993", "its_clusters_with_outer_waters": [{"hydrogen_bonds_given_to_the_outer_waters": 9, "hydrogen_bonds_taken_from_them": 4, "ωB97M-V_charge_on_them_e": 0.43, "B3LYP-D4_bonds_to_the_centre_Å": {"ring N (like atom 1) of C₆H₅N₃": [2.13], "H₂O": [2.127, 2.138, 2.14, 2.182, 2.183]}, "ωB97M-V_chemical_potential_less_that_with_no_outer_waters_kJ_per_mol": -9.5}], "the_first_cluster's_B3LYP-D4_atoms_Å": "Zn 0.000 0.000 0.000; C 2.943 1.734 2.674; C 3.710 2.814 3.143; C 3.509 4.025 2.499; C 2.582 4.164 1.428; C 1.825 3.099 0.968; C 2.018 1.861 1.614; N 1.457 0.621 1.424; N 1.976 -0.214 2.280; N 2.858 0.421 3.033; H 4.420 2.700 3.963; H 4.077 4.901 2.818; H 2.467 5.143 0.959; H 1.114 3.209 0.152; O -1.158 1.713 0.550; O 1.212 -1.671 -0.512; O 0.929 1.131 -1.619; O -1.502 -0.494 -1.440; O -1.042 -1.216 1.482; H 3.372 -0.100 3.781; H -1.871 1.927 -0.072; H -1.597 1.559 1.420; H 1.260 -2.090 -1.409; H 1.201 -2.385 0.153; H 0.774 0.640 -2.470; H 1.891 1.225 -1.528; H -1.944 0.314 -1.825; H -2.226 -1.018 -1.019; H -0.472 -1.968 1.765; H -1.868 -1.594 1.096; O 4.226 -0.911 5.024; H 4.813 -1.614 4.703; H 3.648 -1.349 5.669; O -2.593 1.660 -2.609; H -3.360 1.952 -2.064; H -1.912 2.361 -2.475; O -4.520 0.533 1.161; H -3.836 0.721 1.836; H -4.465 1.280 0.521; O 1.039 -2.876 2.025; H 1.523 -2.071 2.320; H 1.204 -3.562 2.689; O -1.713 1.041 -5.174; H -2.215 1.260 -4.357; H -2.325 0.523 -5.718; O -2.271 0.811 2.854; H -1.773 -0.015 2.660; H -2.048 1.070 3.760; O -3.360 -1.676 0.143; H -3.966 -2.424 0.040; H -3.894 -0.907 0.485; O -0.554 3.433 -2.062; H 0.083 2.704 -1.877; H -0.165 3.953 -2.781; O 1.523 -2.663 -3.025; H 1.030 -3.471 -3.235; H 1.047 -1.942 -3.495; O -2.470 4.513 -0.337; H -1.729 4.174 -0.889; H -2.122 4.517 0.568; O 0.099 -0.420 -3.684; H -0.559 -0.693 -3.008; H -0.444 0.057 -4.356; O -4.374 2.593 -0.718; H -3.754 3.339 -0.510; H -5.224 3.007 -0.930"}], "run_times": ["a search by a learned potential (OrbMol-v2, with a cheap continuum), with single points by B3LYP-D4 in C-PCM water in PySCF, 3 runs (3 to 22 atoms): 18 to 226 s each on 8 vCPUs (AMD EPYC).", "relaxation of the likeliest forms by B3LYP-D4 in C-PCM water, in PySCF, 2 runs (19 to 27 atoms): 286 to 412 s each on 8 vCPUs (AMD EPYC).", "a search by a learned potential (OrbMol-v2, with a cheap continuum), with single points and forces by B3LYP-D4 in C-PCM water in PySCF (19 atoms): 164 s on 8 vCPUs (AMD EPYC).", "relaxation of the likeliest forms by B3LYP-D4 in C-PCM water, in PySCF, 2 runs (3 to 14 atoms): 17 to 103 s each on 4 vCPUs (AMD EPYC).", "vibrations by B3LYP-D4 in C-PCM water, in PySCF, 2 runs (3 to 14 atoms): 5 to 401 s each on 4 vCPUs (AMD EPYC).", "def2-TZVPD single points in PySCF, in four functionals in SMD water, and in ωB97M-V also in C-PCM and a vacuum, 5 runs (3 to 19 atoms): 11 to 327 s each on 4 vCPUs (AMD EPYC).", "vibrations by B3LYP-D4 in C-PCM water, in PySCF, 4 runs (16 to 30 atoms): 155 to 1,259 s each on 16 vCPUs (AMD EPYC).", "a search of outer waters by a learned potential (OrbMol-v2, with a cheap continuum), 7 runs (50 to 66 atoms): 774 to 2,277 s each on 32 vCPUs (AMD EPYC).", "relaxation with outer waters by B3LYP-D4 in C-PCM water, in PySCF, 6 runs (50 to 55 atoms): 621 to 928 s each on 16 vCPUs (AMD EPYC).", "vibrations with outer waters by B3LYP-D4 in C-PCM water, in PySCF, 16 runs (50 to 66 atoms): 1,050 to 4,962 s each on 32 vCPUs (AMD EPYC, Intel Xeon).", "def2-TZVPD single points in PySCF, in three functionals in SMD water, 6 runs (50 to 55 atoms): 852 to 1,275 s each on 16 vCPUs (AMD EPYC, Intel Xeon).", "a search by a learned potential (OrbMol-v2, with a cheap continuum), with single points by B3LYP-D4 in C-PCM water in PySCF (30 atoms): 664 s on 16 vCPUs (AMD EPYC).", "relaxation of the likeliest forms by B3LYP-D4 in C-PCM water, in PySCF (30 atoms): 1,067 s on 16 vCPUs (AMD EPYC).", "a search by a learned potential (OrbMol-v2, with a cheap continuum), with single points and forces by B3LYP-D4 in C-PCM water in PySCF, 2 runs (30 atoms): 556 to 806 s each on 16 vCPUs (AMD EPYC, Intel Xeon).", "def2-TZVPD single points in PySCF, in four functionals in SMD water, and in ωB97M-V also in C-PCM and a vacuum, 5 runs (27 to 30 atoms): 543 to 966 s each on 8 vCPUs (AMD EPYC).", "relaxation with outer waters by B3LYP-D4 in C-PCM water, in PySCF (66 atoms): 1,107 s on 32 vCPUs (AMD EPYC).", "def2-TZVPD single points in PySCF, in three functionals in SMD water (66 atoms): 1,566 s on 32 vCPUs (AMD EPYC)."]}